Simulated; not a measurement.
{"formula": "Au8In2Ge", "space_group": "Immm", "property": "optical response and colour of a metal", "method": {"name": "r²SCAN", "program": "dft", "known_error": "In our tests on 21 metals, its reflectance near 633 nm missed the measured one by 4 percentage points in the median, but by 19 to 28 in copper, TiN and AuAl₂, and in an earlier test by 38 in VN."}, "notes": ["The spectrum is that of independent particles, without local fields or spin–orbit coupling. The free electrons' damping isn't calculated, but taken as 0.1 eV. The transitions between bands are smeared by 0.1 eV, and their lifetimes, which would smooth peaks and dips, are left out.", "A reflectance is a flat surface's at normal incidence, and the colour is that of its mirror reflection in daylight. They and ε are means over polarisations. The film is free-standing and has that mean ε, and the sunlight is AM1.5G. The sphere is far smaller than the wavelength, and a value for a range is a mean over photon energy.", "r²SCAN puts the filled d bands of Au too high, so any transitions from them begin too low, in a true metal by some tenths of an eV.", "The lowest plasmon is taken as the first energy at which ε₁ rises through zero with an ε₂ under 2, or under 5 if that zero is sharp."], "structure": {"cell": {"a": 4.034, "b": 8.769, "c": 11.864}, "sites": [["Au", "4g", 0, 0.2471, 0], ["Au", "4i", 0, 0, 0.1674], ["Au", "8l", 0, 0.2363, 0.3348], ["In", "4j", 0.5, 0, 0.3534], ["Ge", "2b", 0, 0.5, 0.5]], "relaxed_in": "r²SCAN", "starting_structure": "a calculated one from the Alexandria database"}, "values": {"unscreened_plasma_energy_of_free_electrons_eV": 5.27, "least_unscreened_plasma_energy_over_polarisations_eV": 4.58, "polarisation_of_plasmon_and_onset": "along a", "lowest_plasmon_eV": null, "interband_onset_eV": null, "reflectance_percent": {"450 nm": 63, "550 nm": 70, "633 nm": 73, "650 nm": 73}, "permittivity_at_633_nm": {"ε1": -16, "ε2": 18}, "interband_ε2": {"0.5 eV": 136, "0.75 eV": 86, "1 eV": 58, "1.25 eV": 39, "1.5 eV": 25, "2 eV": 17, "3 eV": 9.1, "5 eV": 4.9}, "plasmonic_quality_−ε1/ε2_at_633_nm": 0.93, "colour_CIELAB": {"L*": 87, "a*": 0, "b*": 6, "C*": 6}, "sunlight_absorbed_by_an_opaque_piece_percent": 26, "daylight_through_a_10_nm_film_percent": 25, "width_of_hyperbolic_range_eV": 0.0, "absorption_of_a_small_sphere_in_water_um2_per_um3": {"400 to 700 nm": 18, "700 to 1350 nm": 2.7}, "mean_interband_ε2_from_800_to_2500_nm": 63}, "ground_state": {"method": "r²SCAN", "program": "dft", "energy_above_hull_meV_per_atom": 59, "magnetic_order": "none"}, "notes_on_the_results": {"notes": ["The free electrons' plasma energy is 5.27 eV (6.2 along a, 4.6 along b and 4.9 along c). The plasmon is given for light polarised along a, where the crystal conducts best. That polarisation's ε₁ first rises through zero at 10.29 eV, but with an ε₂ of 2.1 that is too damped to count as a plasmon. With such a loss a zero counts only if its width is under a fifth of its energy, and this one's width is 8.20 eV. That polarisation has no plasmon up to 22 eV.", "For light polarised along a, the ε₂ of the transitions between bands is already over 1 at 0.3 eV, the lowest energy that is looked at, so no onset is given.", "At 633 nm, depending on the polarisation, it reflects 74% along a, 74% along b and 71% along c, a contrast of 3 points.", "The absorption of a small sphere of it in water has no strong, clear peak between 0.5 and 5 eV, but rises to 94 μm² per μm³ by 5 eV. The sphere's plasmon needs ε₁ near −3.5 and a small ε₂."]}, "run_times": {"this_property": ["r²SCAN single point with independent-particle optics (11 atoms, 288 k-points, 144-point k-mesh for the optics, 159 bands, k·p interpolation between the k-points): 2.0 min on 4 vCPUs (Intel Xeon)."]}}